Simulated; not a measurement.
{"title": "A matched pair for the selective deposition of Ru: Ru(EtCp)(dmpd), with no inhibitor, on Ru(0001) and on Al₂O₃", "precursor": "Ru(EtCp)(dmpd) [(2,4-dimethylpentadienyl)(ethylcyclopentadienyl)ruthenium]", "co-reactant": "H₂ [hydrogen]", "series": ["Selective deposition: each precursor, with no inhibitor, on two surfaces. The first is bare Ru(0001), and the second is amorphous Al₂O₃ with 7.2 OH per nm²", "Selective deposition: Ru(EtCp)(dmpd) [(2,4-dimethylpentadienyl)(ethylcyclopentadienyl)ruthenium], with no inhibitor, on two surfaces. The first is bare Ru(0001), and the second is each member in turn"], "method": "Plane-wave PAW DFT, on periodic slabs. Learned potentials quenched any glass and proposed the poses and paths, and r²SCAN+rVV10 refined the lowest, so it gives the structures, bond lengths and charges. The other functionals' energies are single points on those structures, with hybrids only where the slab has a gap. A lower pose or path may exist, and only a few sorts of first reaction were searched.", "known_errors": "Such calculations failed our test of whether they predict a measured selectivity. A kinetic rule, which we fixed beforehand, turned their energies into a call of growth on one surface, on the other, or with no selectivity. It was right for 22 of 50 published cases (44%), where always saying “no selectivity” is right for 25. Of the 25 selective cases it got 6 and had 3 backwards, and it called 9 of the other 25 selective. Where all the functionals agreed it was right for 19 of 38. On 24 further cases it got 11, as does that same guess. This tests the slabs, the energies and that rule together, and says nothing of any one energy's accuracy. The simpler comparisons of rates that are given here weren't tested themselves, and neither they nor the methods' agreement should be read as a forecast of whether or where a film grows. Each surface is one small, ideal patch, which is taken to stay as it is. A rate is that of the most reactive site that was found, however scarce, so a face with few such sites can seem as reactive as one with many. Steps, grain boundaries, dirt, later reactions, the precursor's decomposition in the gas and the growth of nuclei are left out, so a ratio of first steps' rates isn't a film's selectivity. This method's transition states missed our check against measurements: r²SCAN+rVV10 put 18 of 19, mostly of small molecules on silicon and metals, lower against the gas than experiments do, and was off by 0.38 eV on average (76% of their mean size, or 3.7 decades in a rate at 250 °C), and rev-vdW-DF2 by 0.30 eV (59%). A second check judged r²SCAN+rVV10's mean errors by pass marks that we fixed beforehand. Its measurements are mostly of small molecules, and its desorptions mostly of weakly bound ones, near 200 K. The 55 free-energy barriers to desorption from metals were 22% off, mostly too high, which passes, but is no better than guessing one value for all (rev-vdW-DF2 was 30% off, mostly too low, and misses). Without Au and Ag r²SCAN+rVV10's error is 32%, which would miss. The 31 on bare oxides and graphite were 18% off, which passes (rev-vdW-DF2 was 29% off, and misses). The 20 prefactors of desorption were 1.5 decades off, mostly too high, which only just passes, but is no better than guessing one value for all. The 16 free-energy barriers to a first reaction on metals were 26% off, mostly too low, which misses (rev-vdW-DF2 was 26% off, mostly too low, and misses). The 14 free-energy barriers to a layer's decomposition on metals were 51% off, mostly too high, which misses, and is no better than guessing one value for all (rev-vdW-DF2 was 50% off, and misses). The worst was four times too high, in a perfect layer that left its fragments no free site, and 3 more layers gave no value. The 10 chances that a precursor reacts at a collision were 4.2 decades off, too high in 8, which misses, and is no better than guessing one value for all (rev-vdW-DF2 was 4.0 decades off, too high in 8, and misses). About half of those references are our estimates from the dose that saturates a face, whereas the calculation is for its best site. The 12 chances that H₂ or CH₄ reacts at a collision with a metal were 1.6 decades off, too high in 12, which passes (rev-vdW-DF2 was 1.0 decades off, too high in 10, and passes). The 43 full layers' densities were 27% off, which misses. On metals the outcome was right for 42 of 43 molecules that react on heating, and 18 of 27 that leave whole, which misses. Another 5 of its slowest cases hadn't ended. No rate was checked for a precursor of Mo, Ru or Hf, on a native oxide, or for any precursor on a layer. The Al₂O₃ slab isn't in its lowest form. The values here count from the slab as it was prepared, unless they say otherwise.", "definitions": "Energies are electronic ones, in eV, with no zero-point term. A binding energy, a top and a reaction energy count from the surface and the molecule apart, and are negative where they lie lower. A reaction's top is its highest saddle, or what stands in for one, and its products may lie higher still. Its barrier is that top above the whole molecule's bound state, as it's given. No barrier was searched between that state and the gas or a path's start, so the desorption barrier is taken as the binding's size. A reaction's values are those of the site where its path was followed, and its product may lie lower at another. A table of the fastest reaction's rates takes each method's own fastest at each temperature. A star marks what is bound to the surface, and ·H a molecule or ligand that has taken up a hydrogen.", "rates": {"about": "Rates are by transition-state theory, from each named method's energies on r²SCAN+rVV10's structures, with a value for each temperature. The spread is the range of the methods' logarithms. rev-vdW-DF2 and optB88-vdW are close kin, so their agreement shows little. Gases are ideal, with their translation, rigid rotation, symmetry number and spin. Calculated vibrations are r²SCAN+rVV10's harmonic ones, of the whole molecule and of the surface's light atoms that it engages. A small imaginary one counts as real, and any under 50 cm⁻¹ is raised to that. Estimated vibrations come from a rule of ours, which turns a gas's rigid motions into soft vibrations and is fitted to calculated ones, so their prefactors are only typical ones. On 919 calculated states, most of them outside that fit, it misses the free energy's thermal part by 12% on average (about 13-fold in a rate at 280 °C), and by far more with bulky ligands, so it's shifted to match a like calculated state where there is one. Where H₂ meets a precursor's fragment, the estimate for a top or an added product is instead the median of the like calculated ones, which misses those by 7% on average. Every site is taken to cover 0.2 nm², to match the calculated one, to ignore its neighbours and to trap each molecule that strikes it while it's empty. Desorption follows from that by detailed balance. “At once” marks a constant over kT/h, about 10¹³ s⁻¹, where this theory fails and no spread is given. A reaction's rate is how fast an unreacted site is converted for good, if that were its only reaction. A product can fall back until its by-product leaves, or until a further step uses it up, which is assumed to take a second. Only the time that a site spends unreacted is counted, so a rate can exceed that step's. An H atom that splits off an arriving molecule on a metal is assumed not to return. The rate includes the wait for a molecule, so it can't exceed the collisions, and methods that all reach that limit may still differ on the barrier. Tunnelling, other conformers and a weakly bound molecule's free gliding are left out, so the spread isn't the whole error. These are single steps on an ideal face, and not rates of growth.", "celsius": [150, 250, 350], "pressures_Pa": {"precursor": 10, "co-reactant": 100}}, "surfaces": {"Ru(0001)": {"is": "bare Ru(0001)", "work_function_eV": {"r²SCAN+rVV10": 5.15}}, "Al₂O₃": {"is": "amorphous Al₂O₃ with 7.2 OH per nm²", "note": "This is one patch of 1.1 nm² of one glass, whose sites differ from each other and from other patches'.", "slab's_band_edges_from_the_vacuum_eV": {"r²SCAN+rVV10": {"highest_filled": -6.72, "lowest_empty": -2.14}, "HSE06-D3(BJ)": {"highest_filled": -7.6, "lowest_empty": -1.92}}}}, "precursor_on_the_clean_surfaces": {"Ru(0001)": {"cell": "1.01 nm², 64 atoms before the gas, 3×3 k-points and 510 eV", "doubts": ["Some of these results are doubtful; see the notes after them."], "whole_molecule": {"shortest_distances_Å": {"its Ru to the face's Ru": 2.6, "its C to the face's Ru": 2.1}, "its_most_stretched_bond": "Ru–C, by 100%", "bader_charge_of_the_bound_molecule_e": -0.73, "binding_energy_eV": {"r²SCAN+rVV10": -3.23, "rev-vdW-DF2": -2.71, "optB88-vdW": -2.52, "spread": "0.71 eV (22%)"}, "vibrations": "calculated", "desorption": {"log10_prefactor_per_second_at_250_C": 19.5, "log10_rate_constant_per_second": {"r²SCAN+rVV10": [-21.1, -13.4, -8.1], "rev-vdW-DF2": [-14.9, -8.3, -3.9], "optB88-vdW": [-12.7, -6.5, -2.3], "spread": [8.4, 6.9, 5.8]}}}, "fastest_reaction_by_r²SCAN+rVV10_at_250_C": {"equation": "Ru(EtCp)(dmpd) → C₁₄H₁₉Ru* + H*, by C–H scission", "doubts": ["Its top is the highest structure on the lowest way through all that DFT's search calculated, and may be no true saddle.", "Some of these results are doubtful; see the notes after them."], "sort": "scission of one of its C–H bonds", "lengths_at_its_top_Å": {"C–H, parting": 1.54}, "bader_charge_of_the_gas's_atoms_at_its_end_e": -1.09, "barrier_eV": {"r²SCAN+rVV10": 0.22, "rev-vdW-DF2": 0.22, "optB88-vdW": 0.28, "spread": "0.06 eV (27%)"}, "top_eV": {"r²SCAN+rVV10": -3.01, "rev-vdW-DF2": -2.49, "optB88-vdW": -2.24, "spread": "0.77 eV (26%)"}, "reaction_energy_eV": {"r²SCAN+rVV10": -3.53, "rev-vdW-DF2": -2.98, "optB88-vdW": -2.74, "spread": "0.79 eV (22%)"}, "vibrations": "calculated", "log10_prefactor_per_second_at_250_C": 13.0, "notes_on_the_results": {"doubts": ["An approximate top stands in for its transition state, so its rate is rough."]}}, "log10_rate_of_the_fastest_reaction_per_site_per_second": {"r²SCAN+rVV10": [4.2, 4.1, 4.1], "rev-vdW-DF2": [4.2, 4.1, 4.1], "optB88-vdW": [4.2, 4.1, 4.1], "spread": [0.0, 0.0, 0.0]}, "notes_on_the_results": {"doubts": ["The bound molecule comes within 2.5 Å of its periodic image, so its energy includes that contact.", "The bound molecule has a bond far longer than in the gas (Ru–C, by 100%), so it's only loosely called whole. Its binding, and the barriers that count from it, are those of a molecule that has already opened or partly come apart."]}}}, "co_reactant_on_the_clean_surface": {"Ru(0001)": {"cell": "1.01 nm², 64 atoms before the gas, 3×3 k-points and 510 eV", "doubts": ["Some of these results are doubtful; see the notes after them."], "whole_molecule": {"shortest_distances_Å": {"its H to the face's Ru": 1.7}, "its_most_stretched_bond": "H–H, by 28%", "bader_charge_of_the_bound_molecule_e": -0.07, "binding_energy_eV": {"r²SCAN+rVV10": -0.68, "rev-vdW-DF2": -0.51, "optB88-vdW": -0.43, "spread": "0.25 eV (37%)"}, "vibrations": "calculated", "desorption": {"log10_prefactor_per_second_at_250_C": 14.7, "log10_rate_constant_per_second": {"r²SCAN+rVV10": [7.1, 8.5, 9.5], "rev-vdW-DF2": [9.1, 10.2, 10.9], "optB88-vdW": [10.1, 11.0, 11.6], "spread": [3.0, 2.5, 2.1]}}}, "fastest_reaction_by_r²SCAN+rVV10_at_250_C": {"equation": "H₂ → H* + H*", "doubts": ["Some of these results are doubtful; see the notes after them."], "sort": "scission of its H–H bond", "lengths_at_its_top_Å": {"H–H, parting": 1.17}, "bader_charge_of_the_gas's_atoms_at_its_end_e": -0.56, "barrier_eV": {"r²SCAN+rVV10": 0.02, "rev-vdW-DF2": 0.03, "optB88-vdW": 0.04, "spread": "0.02 eV"}, "top_eV": {"r²SCAN+rVV10": -0.66, "rev-vdW-DF2": -0.48, "optB88-vdW": -0.38, "spread": "0.28 eV (42%)"}, "reaction_energy_eV": {"r²SCAN+rVV10": -1.38, "rev-vdW-DF2": -1.17, "optB88-vdW": -1.04, "spread": "0.34 eV (25%)"}, "vibrations": "calculated", "notes_on_the_results": {"doubts": ["By r²SCAN+rVV10 at 250 °C its H could return within a second, so its rate holds only if that H is carried off."]}}, "log10_rate_of_the_fastest_reaction_per_site_per_second": {"r²SCAN+rVV10": [6.3, 6.2, 6.2], "rev-vdW-DF2": [6.3, 6.2, 6.2], "optB88-vdW": [6.3, 6.2, 6.2], "spread": [0.0, 0.0, 0.0]}, "notes_on_the_results": {"doubts": ["The bound molecule has a bond far longer than in the gas (H–H, by 28%), so it's only loosely called whole."]}}}, "co_reactant_on_what_the_precursor_leaves_at_250_C": {"Al₂O₃": {"the_fragment": "It's the product of O–H* + Ru(EtCp)(dmpd) → O–Ru(EtCp)* + Hdmpd. The fragment is taken as given. By r²SCAN+rVV10 at 250 °C and 10 Pa it forms at 10^-3.7 s⁻¹ for each site. An atom that is called the face's may be the fragment's.", "doubts": ["Some of these results are doubtful; see the notes after them."], "whole_molecule": {"shortest_distances_Å": {"its H to the face's Ru": 1.68}, "its_most_stretched_bond": "H–H, by 21%", "bader_charge_of_the_bound_molecule_e": -0.05, "binding_energy_eV": {"r²SCAN+rVV10": -0.22, "rev-vdW-DF2": -0.15, "optB88-vdW": -0.11, "HSE06-D3(BJ)": -0.19, "ωB97M-V": -0.21, "spread": "0.11 eV (50%)"}, "vibrations": "calculated", "desorption": {"log10_rate_constant_per_second": {"r²SCAN+rVV10": ["at once", "at once", "at once"], "rev-vdW-DF2": ["at once", "at once", "at once"], "optB88-vdW": ["at once", "at once", "at once"], "HSE06-D3(BJ)": ["at once", "at once", "at once"], "ωB97M-V": ["at once", "at once", "at once"]}}}, "fastest_reaction_by_r²SCAN+rVV10_at_250_C": {"equation": "Ru(EtCp)* + H₂ → RuH(EtCp)* + H*, with that H on an atom that held the fragment", "doubts": ["Some of these results are doubtful; see the notes after them."], "sort": "scission of its H–H bond across the fragment's bond to the face", "lengths_at_its_top_Å": {"H–H, parting": 1.99, "H–O, forming": 1.37, "Ru–H, forming": 1.62}, "bader_charge_of_the_gas's_atoms_at_its_end_e": 0.12, "barrier_eV": {"r²SCAN+rVV10": 0.83, "rev-vdW-DF2": 0.77, "optB88-vdW": 0.8, "HSE06-D3(BJ)": 0.87, "ωB97M-V": 1.03, "spread": "0.26 eV (31%)"}, "reaction_energy_eV": {"r²SCAN+rVV10": 0.09, "rev-vdW-DF2": 0.19, "optB88-vdW": 0.26, "HSE06-D3(BJ)": 0.0, "ωB97M-V": 0.06, "spread": "0.26 eV"}, "vibrations": "calculated", "log10_prefactor_per_second_at_250_C": 13.1, "notes_on_the_results": {"doubts": ["By r²SCAN+rVV10 at 250 °C its product mostly falls back, so its rate rests on the assumed further step, and would be higher if that is quicker."]}}, "log10_rate_of_the_fastest_reaction_per_site_per_second": {"r²SCAN+rVV10": [-12.6, -12.0], "rev-vdW-DF2": [-13.8, -13.0, -12.5], "optB88-vdW": [-14.6, -13.7, -13.0], "HSE06-D3(BJ)": [-11.4, -11.1, -10.9], "ωB97M-V": [-12.2, -11.7, -11.4]}, "other_reactions": [{"equation": "Ru(EtCp)* + H₂ → RuH* + EtCpH", "doubts": ["Some of these results are doubtful; see the notes after them."], "r²SCAN+rVV10": {"reaction_energy_with_the_by_product_in_the_gas_eV": 3.65, "the_same_with_the_product_settled_to_a_lower_form_which_the_rates_do_not_use_eV": 3.34}, "notes_on_the_results": {"doubts": ["Its top is a constrained structure, and no saddle.", "Its rate has the by-product leave before the product takes its settled form. If the two go together, the reaction may last more readily than its rate says, by up to 2.9 decades in r²SCAN+rVV10 at 250 °C."]}}], "notes_on_the_results": {"doubts": ["The bound molecule has a bond far longer than in the gas (H–H, by 21%), so it's only loosely called whole.", "D3's coefficients for Ru switch near these structures, by a step of about 0.12 eV for each such atom, so HSE06-D3(BJ)'s values are less sure."]}}}, "comparison": {"about": "These are calculated steps on ideal slabs, and no forecast of whether or where a film grows, even where the methods agree. A rule that we built on such steps called 22 of 50 published cases of selective deposition rightly (44%), where always saying “no selectivity” gets 25. What follows comes from the same states as the rates above. The precursor's uptake is how often an empty site gains it for at least a second. Where the bound molecule stays that long, every collision is assumed to count, less any that a calculated saddle before that state turns back. Otherwise it's the collisions times the chance of its likeliest reaction that leaves its central atom there. It has a range where a product can fall back or carry that atom off, or where the whole molecule, if it ignored its neighbours, would fill most sites but leaves within a second, as the further step that uses that state up takes a second or no time. Where r²SCAN+rVV10 has a by-product leave within that second, its calculated exit is the further step, and gives no range.", "log10_of_the_precursor's_uptake_on_Ru(0001)_over_that_on_Al₂O₃": {"r²SCAN+rVV10": [8.3, 7.9, 7.7], "rev-vdW-DF2": [9.9, 9.2, 8.8], "optB88-vdW": ["0.0 to 5.5", 5.4, 5.6], "spread": [9.9, 3.8, 3.2]}, "at_250_C": "By r²SCAN+rVV10, on Ru(0001) the precursor binds by 3.2 eV and stays, and is assumed to be taken up at every collision, which is an upper limit, as any barrier on its way in is left out. On Ru(0001) its bound state already has a bond far longer than in the gas, and so is partly reacted. On Al₂O₃ the precursor is taken up by reacting (O–H* + Ru(EtCp)(dmpd) → O–Ru(EtCp)* + Hdmpd), at about 10^-4 s⁻¹. Its calculated uptake is at least tenfold faster on Ru(0001) by all 3 methods."}}